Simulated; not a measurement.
{"step": "Ru(C2H5)F4* → RuF4* + C2H5*", "face": "Ru(0001)", "about": "Part of a network of reactions for the thermal atomic layer deposition of Ru on itself. The slab was cut from the crystal at rev-vdW-DF2's lattice (a = 2.711, c = 4.276 Å), and is 6.4 Å thick, with its lowest 50% of atoms held. In rev-vdW-DF2's tests of this slab with Cl, CO and an adatom, a finer k-mesh than the energies' moved an energy of adsorption by up to 0.01 eV (0.5%), a wider cell (where the site was the same) by 0.01 eV (0.6%), and more held layers by 0.07 eV (3.3%), where the percentages are of those energies' mean size.", "method": "Plane-wave PAW DFT in our DFT code. rev-vdW-DF2 made the structures and vibrations, from starts that learned potentials proposed, and r²SCAN+rVV10, optB88-vdW and RPBE are single points on those structures. optB88-vdW is close kin to rev-vdW-DF2, so their agreement shows little, and RPBE has no dispersion, so it binds large fragments too weakly. A star marks what is adsorbed. Each fragment is alone in its cell on a clean face, where a film that grows is crowded and rough. Energies are electronic, with no zero-point energy unless they say so. The slab is Ru64, with its lowest 32 atoms held, in a cell of 1.02 nm² by 25 Å, with a dipole correction. Its k-mesh is 2×2 shifted for structures and 3×3 shifted for energies, which are extrapolated from a Gaussian smearing of 0.2 eV. Each energy had a search for lower electronic states. rev-vdW-DF2's also tested for a magnet, and the other methods have spin only where it found one. Wavenumbers are with the slab held still, so by the reduced mass the stretch of a bond to one of its atoms is too low, by up to about half where that atom is much the lighter. Reactants and products are each at their lowest found, and apart, from runs that aren't among those timed here. Atoms count as bonded within 1.22 times the sum of their covalent radii plus 0.1 Å, and hollows of different stacking aren't told apart.", "search": "The learned potential PET-MAD began 18 scans and 40 guesses with the bonds half made, and refined the lowest, which it also tried at 24 other places. Another learned potential climbed from 32 copies of the lowest tops. DFT tried 4 of the lowest paths, and a lower one may exist. Moves between sites and conformers are taken to be faster than the step. One calculator jumped between all these structures, which is the likely cause of any warning on its trajectory's energy.", "known_errors": ["Against 15 barriers of small molecules on Ru, Rh, Ir and NiAl, derived from measurements (three are those of functionals that match molecular beams, one of them RPBE), the mean absolute error was 0.41 eV (46% of the mean size) in rev-vdW-DF2, 0.50 (55%) in r²SCAN+rVV10, 0.35 (39%) in optB88-vdW and 0.16 (18%) in RPBE. On average rev-vdW-DF2 put the 7 from the gas 0.56 eV (77%) too low, the 5 splittings on the surface 0.29 eV (31%) too low and the 3 recombinations 0.28 eV (22%) too high. In rev-vdW-DF2, 29 differences between them of over 0.2 eV (0.87 on average) were 58% off, and 86% had the right sign. So rev-vdW-DF2 missed our pass mark (0.2 eV and 25%, with differences under 50% off and 85% right in sign). RPBE met it. Trends between faces are barely tested. No measured case had a halogen, a precursor or a large ligand, or was on Mo or a silicide.", "In all 26 whole reactions that were checked against tabulated enthalpies (of metal halides, carbonyls and RuO₄), all four methods put the way from the gaseous precursor to the film too far uphill, by a mean 1.6 to 1.9 eV a molecule (47% to 57% of the mean size). Their spread doesn't show this error, and how it's shared among the steps is unknown.", "A random 162 steps were searched again on PET-MAD alone, about three times as hard and from another seed. In rev-vdW-DF2 its top was over 0.1 eV lower (about 14% of a typical barrier) in 24, and that much higher in 11. Only 10 of the lower ones were converged saddles that lead to the products, and those were at most 0.5 eV lower.", "As a test of the program alone, VASP made r²SCAN+rVV10 single points on the same structures for 1099 steps of smaller fragments without spin. Its barriers differed from our DFT code's by a mean 0.004 eV (0.6% of their mean size), and by at most 0.03."], "outcome": "The top is a saddle that was converged on DFT's forces, with a negative curvature along its mode. DFT relaxations from its two sides gave the structures before and after it. Those could stop at 0.05 eV/Å, so either may be a shelf and no true minimum.", "top_above_the_reactants_eV": {"rev-vdW-DF2": 0.36, "r²SCAN+rVV10": 0.37, "optB88-vdW": 0.4, "RPBE": 0.55, "range": "0.19 eV, 45% of their mean size (0.04 eV without RPBE)"}, "reaction_energy_eV": {"rev-vdW-DF2": -0.09, "r²SCAN+rVV10": -0.16, "optB88-vdW": -0.12, "RPBE": 0.0, "range": "0.16 eV, of values near zero (0.07 eV without RPBE)", "signs": "too near zero to tell"}, "rates": {"about": "By transition-state theory, at kT/h over the highest in free energy of the top and the two sides, with no tunnelling, diffusion or count of equivalent paths. Where two fragments meet, a constant is per site, and is to be multiplied by both coverages. The adsorbate's atoms vibrate harmonically on a rigid slab, with imaginary modes and those under 50 cm⁻¹ raised to that, which understates the entropy of what is loosely bound.", "°C": [200, 300, 400], "forward": {"rev-vdW-DF2_zero_point_change_to_the_top_eV": -0.03, "rev-vdW-DF2_prefactor_over_the_top_at_300_°C_per_s": "4.1e+12", "log10_rate_constant_per_s": {"rev-vdW-DF2": [9.1, 9.7, 10.2], "r²SCAN+rVV10": [8.9, 9.6, 10.1], "optB88-vdW": [8.6, 9.3, 9.9], "RPBE": [7.1, 8.1, 8.8], "range": [2.0, 1.6, 1.4], "range_without_RPBE": [0.5, 0.4, 0.3]}}, "backward": {"rev-vdW-DF2_zero_point_change_to_the_top_eV": 0.0, "rev-vdW-DF2_prefactor_over_the_top_at_300_°C_per_s": "2.1e+12", "log10_rate_constant_per_s": {"rev-vdW-DF2": [7.5, 8.4, 8.9], "r²SCAN+rVV10": [6.6, 7.6, 8.3], "optB88-vdW": [6.7, 7.7, 8.4], "RPBE": [6.5, 7.5, 8.2], "range": [1.0, 0.9, 0.7], "range_without_RPBE": [0.9, 0.8, 0.6]}}}, "in_rev-vdW-DF2": {"apart": {"Ru(C2H5)F4*": "Ru to 3 Ru; C to 1 Ru; H to 1 Ru; F to 1 Ru (×3)", "RuF4*": "Ru to 1 Ru; F to 1 Ru (×4)", "C2H5*": "C to 3 Ru; H to 1 Ru (×2)"}, "along_the_path": {"before": {"eV_against_the_top_on_the_structures_mesh": -0.05, "parting_Ru1–C2_Å": 2.42, "bonded": "Ru to 3 Ru; C to 2 Ru; H to 1 Ru (×2); F to 1 Ru (×3)"}, "top": {"eV_against_the_top_on_the_structures_mesh": 0.0, "parting_Ru1–C2_Å": 2.94, "bonded": "Ru to 3 Ru; C to 2 Ru; H to 1 Ru (×2); F to 1 Ru (×3)"}, "after": {"eV_against_the_top_on_the_structures_mesh": -0.72, "parting_Ru1–C2_Å": 3.09, "bonded": "Ru to 3 Ru; C to 2 Ru; H to 1 Ru (×2); F to 3 Ru; F to 1 Ru (×2)"}}, "at_the_top": {"bonds_to_the_slab_Å": {"Ru1–Ru(s)": [2.36, 2.51, 2.77], "C2–Ru(s)": [2.24, 2.29], "H3–Ru(s)": [1.85], "H8–Ru(s)": [1.96], "F9–Ru(s)": [2.12], "F10–Ru(s)": [2.11], "F11–Ru(s)": [2.11]}, "own_bonds_Å": {"C2–H3": 1.18, "C2–C5": 1.52, "C5–H8": 1.14, "Ru1–F9": 2.15, "Ru1–F10": 2.01, "Ru1–F11": 2.1, "Ru1–F12": 1.91}, "bader_charge_e": -1.37, "bader_charges_e": {"Ru1": 1.15, "C2": -0.26, "C5": -0.0, "F9": -0.61, "F10": -0.6, "F11": -0.63, "F12": -0.57}, "work_function_eV": {"clean": 5.3, "with_it": 5.73}, "d_band_centre_of_the_bonded_atoms_when_clean_eV": -1.46, "largest_move_of_a_slab_atom_Å": 0.26, "wavenumbers_cm-1": "62 70 86 95 107 121 150 165 167 183 206 228 271 291 316 336 359 368 408 461 565 643 905 970 984 1084 1206 1298 1384 1482 1510 2102 2478 2944 2947 3044", "structure_Å": "Ru1 0.00 0.00 1.97; C2 -0.83 2.82 1.94; H3 -1.66 3.66 1.86; H4 -1.36 2.18 2.66; C5 0.38 3.45 2.61; H6 0.93 2.71 3.20; H7 0.08 4.30 3.25; H8 1.19 3.92 1.95; F9 1.20 -1.78 2.04; F10 -1.77 -0.94 2.18; F11 1.89 0.93 2.04; F12 -0.03 0.44 3.83; Ru(s) 1.13 -1.13 0.03; Ru(s) -0.38 1.50 0.19; Ru(s) -1.73 -1.04 0.07; Ru(s) -1.71 3.69 0.01; Ru(s) 1.02 3.71 0.01; Ru(s) 2.37 1.31 0.03"}}, "notes": ["Past the top further bonds part, to give RuF3* + C2H5* + F*, so the path doesn't end at the equation's products, and any backward rate follows only from detailed balance."], "doubts": ["Some of these results are doubtful; see the notes after them."], "notes_on_the_results": {"doubts": ["On a rigid slab the saddle has no imaginary mode, so its lowest one is left out of the rates."]}, "run_times": ["a search for a fragment's poses with the learned potential PET-MAD (76 atoms): 524 s on 16 vCPUs (Intel Xeon).", "a search for a step's saddles with the learned potential PET-MAD (76 atoms): 1,951 s on 16 vCPUs (Intel Xeon).", "rev-vdW-DF2 search for a saddle and its ends in our DFT code, with the learned potential PET-MAD choosing the steps, 2 runs (76 atoms): 1,659 to 1,926 s each on 16 vCPUs (AMD EPYC, Intel Xeon).", "rev-vdW-DF2 relaxation of a slab in our DFT code (64 atoms): 29 s on 16 vCPUs (AMD EPYC).", "rev-vdW-DF2 single point on a slab in our DFT code, with a search for lower electronic states, 3 runs (64 to 76 atoms): 18 to 868 s each on 16 vCPUs (AMD EPYC).", "r²SCAN+rVV10 single point on a slab in our DFT code, with a search for lower electronic states, 2 runs (64 to 76 atoms): 115 to 394 s each on 16 vCPUs (AMD EPYC, Intel Xeon).", "optB88-vdW single point on a slab in our DFT code, with a search for lower electronic states, 2 runs (64 to 76 atoms): 35 to 58 s each on 16 vCPUs (AMD EPYC).", "RPBE single point on a slab in our DFT code, with a search for lower electronic states, 2 runs (64 to 76 atoms): 31 to 75 s each on 16 vCPUs (AMD EPYC).", "searches for saddles and their ends with a learned potential, and not DFT (76 atoms): 21 s on one shared H100.", "rev-vdW-DF2 force constants of an adsorbate by finite differences in our DFT code, 2 runs (76 atoms): 1,347 to 1,910 s each on 16 vCPUs (AMD EPYC, Intel Xeon)."]}